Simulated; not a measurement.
{"formula": "BN", "space_group": "P6_3/mmc", "property": "core-level binding energy in X-ray photoemission", "of": {"line": "B 1s"}, "method": {"name": "HSE06 without the valence electrons' spin–orbit coupling, with a core electron taken out of one atom in a supercell of 96 atoms, and the valence electrons relaxed (ΔSCF)", "program": "dft", "known_error": "In our tests without moments, this calculation in HSE06 missed 25 measured lines of B to Ti by 0.45 eV on average, mostly on the low side."}, "notes": ["The hole leaves the supercell charged. The DFT code adds 0.45 eV for its periodic images, with the electrons' permittivity of 2.7 to 4.5 that it gives in r²SCAN.", "Counted from the valence band's top, an energy tells as much of that top as of the atom's charge, and a spectrum that is counted from the Fermi level would lie higher.", "The energies are the calculation's own, with no measured line to set their scale. In the supercell, the DFT code's search for a lower state of the electrons was off. Satellites, vibrations and surfaces are left out.", "The remaining notes are on the crystal's structure and ground state.", "The gap in r²SCAN+rVV10 is typically 20 to 30% too narrow, by our tests."], "values": {"binding_energy_from_the_valence_band_top_eV": 187.64, "counted_from": "the valence band's top"}, "structure": {"cell": {"a": 2.501, "c": 6.526}, "sites": [["B", "2c", "1/3", "2/3", 0.25], ["N", "2d", "1/3", "2/3", 0.75]], "relaxed_in": "r²SCAN+rVV10", "starting_structure": "a measured one from the Crystallography Open Database"}, "measured": ["The measured binding energy of the core level of its B atoms is 188.27 eV, for the 1s line, counted from the valence band's top, by x-ray photoemission, on a film (Li et al., arXiv:1906.06891, 2019)."], "ground_state": {"method": "r²SCAN+rVV10", "program": "dft", "energy_above_hull_meV_per_atom": 0, "magnetic_order": "none"}, "notes_on_the_results": {"notes": ["The same calculation in plain r²SCAN gives 188.50 eV. Part of that difference is the core's own, and alike in all of the element's crystals.", "The energies include +0.06 eV, by which a finer search of the k-points moves their zero in the ground state's own functional."]}, "run_times": {"this_property": ["HSE06 single point (4 atoms, 192 k-points): 5 s on 16 vCPUs (AMD EPYC).", "r²SCAN DFPT permittivity and Born charges with their ground state (4 atoms, 324 k-points, 324-point k-mesh for the density and further k-points of its own for the field's response): 5 s on 4 vCPUs (AMD EPYC).", "pydefect, image-charge correction: 2 s on 4 vCPUs (AMD EPYC).", "HSE06 ΔSCF core-level binding energy from a ground state and a spin-polarised core-hole run (96 atoms, 2×2×2 k-mesh): 8.9 min on 16 vCPUs (AMD EPYC).", "r²SCAN+rVV10 single point (4 atoms, 192 k-points): 3 s on 4 vCPUs (AMD EPYC).", "r²SCAN single point (4 atoms, 192 k-points): 4 s on 4 vCPUs (AMD EPYC).", "r²SCAN ΔSCF core-level binding energy from a ground state and a spin-polarised core-hole run (96 atoms, 2×2×2 k-mesh): 40 s on 16 vCPUs (AMD EPYC).", "Together these used 2.6 vCPU-hours."]}}